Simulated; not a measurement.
{"formula": "Ti2PtCu3", "space_group": "Fddd", "property": "optical response and colour of a metal", "method": {"name": "r²SCAN", "program": "dft", "known_error": "In our tests on 21 metals, its reflectance near 633 nm missed the measured one by 4 percentage points in the median, but by 19 to 28 in copper, TiN and AuAl₂, and in an earlier test by 38 in VN."}, "notes": ["The spectrum is that of independent particles, without local fields or spin–orbit coupling. The free electrons' damping isn't calculated, but taken as 0.1 eV. The transitions between bands are smeared by 0.1 eV, and their lifetimes, which would smooth peaks and dips, are left out.", "A reflectance is a flat surface's at normal incidence, and the colour is that of its mirror reflection in daylight. They and ε are means over polarisations. The film is free-standing and has that mean ε, and the sunlight is AM1.5G. The sphere is far smaller than the wavelength, and a value for a range is a mean over photon energy.", "r²SCAN puts the filled d bands of Cu too high, so any transitions from them begin too low, in a true metal by some tenths of an eV.", "The lowest plasmon is taken as the first energy at which ε₁ rises through zero with an ε₂ under 2, or under 5 if that zero is sharp. The strongest peak of energy loss can lie far higher. Over 8 eV ε₁ often grazes zero, so the plasmon can be many eV wide, and another zero could have counted. Its energy hasn't been tested against measurement."], "structure": {"origin_choice": 2, "cell": {"a": 5.565, "b": 7.287, "c": 16.271}, "sites": [["Ti", "16g", 0.125, 0.125, 0.3011], ["Pt", "8a", 0.125, 0.125, 0.125], ["Cu", "8b", 0.125, 0.125, 0.625], ["Cu", "16g", 0.125, 0.125, 0.4651]], "relaxed_in": "r²SCAN", "starting_structure": "a calculated one from the Alexandria database"}, "values": {"unscreened_plasma_energy_of_free_electrons_eV": 2.28, "least_unscreened_plasma_energy_over_polarisations_eV": 1.85, "polarisation_of_plasmon_and_onset": "along a", "lowest_plasmon_eV": 13.08, "interband_onset_eV": null, "reflectance_percent": {"450 nm": 48, "550 nm": 52, "633 nm": 52, "650 nm": 52}, "permittivity_at_633_nm": {"ε1": 4.3, "ε2": 22}, "interband_ε2": {"0.5 eV": 95, "0.75 eV": 67, "1 eV": 36, "1.25 eV": 27, "1.5 eV": 23, "2 eV": 22, "3 eV": 18, "5 eV": 11}, "colour_CIELAB": {"L*": 77, "a*": 0, "b*": 3, "C*": 4}, "sunlight_absorbed_by_an_opaque_piece_percent": 44, "daylight_through_a_10_nm_film_percent": 22, "width_of_hyperbolic_range_eV": 0.0, "absorption_of_a_small_sphere_in_water_um2_per_um3": {"400 to 700 nm": 13, "700 to 1350 nm": 5.4}, "mean_interband_ε2_from_800_to_2500_nm": 46}, "ground_state": {"method": "r²SCAN", "program": "dft", "energy_above_hull_meV_per_atom": 69, "magnetic_order": "none"}, "notes_on_the_results": {"notes": ["The free electrons' plasma energy is 2.28 eV (2.6 along a, 1.9 along b and 2.4 along c). The plasmon is given for light polarised along a, where the crystal conducts best. That polarisation's ε₁ first rises through zero at 0.24 eV, but with an ε₂ of 132 that is too damped to count as a plasmon. The lowest zero that is sharp, or has little loss, is the plasmon at 13.08 eV.", "For light polarised along a, the ε₂ of the transitions between bands is already over 1 at 0.3 eV, the lowest energy that is looked at, so no onset is given. A clear window, in which it stays under 1 just above the plasmon, is looked for only where the plasmon lies under 5 eV.", "At 633 nm, depending on the polarisation, it reflects 55% along a, 53% along b and 49% along c, a contrast of 7 points by the unrounded values.", "The absorption of a small sphere of it in water has no strong, clear peak between 0.5 and 5 eV, but rises to 51 μm² per μm³ by 5 eV. The sphere's plasmon needs ε₁ near −3.5 and a small ε₂.", "From 3.78 eV to 4.58 eV, ε₁ is negative for one polarisation and positive for another, and that is the widest of several such stretches. But to count as hyperbolic it has to be larger in size than ε₂ in both, and no such range is 0.05 eV wide. Within that stretch it comes nearest at 4.32 eV, where ε is −3.0 + 11i along a, −0.78 + 12i along b and 1.6 + 13i along c."]}, "run_times": {"this_property": ["r²SCAN single point with independent-particle optics (12 atoms, 384 k-points, 192-point k-mesh for the optics, 182 bands, k·p interpolation between the k-points): 3.1 min on 4 vCPUs (AMD EPYC)."]}}